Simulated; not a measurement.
{"formula": "Ba3Y4O9", "space_group": "R32", "property": "surface energy and band edges", "of": {"face": "(0 0 0 1)", "termination": "Y, with 3 O at 1.17 Å beneath it as cut"}, "method": {"name": "r²SCAN on a slab, with HSE06 for the band edges that are marked so", "program": "dft", "known_error": "In our tests on ten faces, ionisation energies were on average 0.4 eV off in HSE06 and 0.8 in r²SCAN, and up to 1.1 and 1.7 too low (MgO), and seven faces' affinities 0.3 and 0.4 eV off on average, and up to 0.9 and 1.2; the surface energy is untested."}, "notes": ["The band edges are the crystal's own, and leave out the face's states in the gap.", "The cut breaks 18.6 Y–O (2.42 Å) bonds per nm², for the two new faces together.", "The slab is bare and stoichiometric. A learned potential (PET-OMat) chose its cut and starting positions, from which r²SCAN relaxed it, with its middle held. A reconstruction may have been missed.", "The remaining notes are on the crystal's structure and ground state.", "The gap in r²SCAN is typically 20 to 30% too narrow, by our tests."], "caution": "Some of these results are doubtful; see the notes after them.", "structure": {"cell": {"a": 6.096, "c": 25.438}, "sites": [["Ba", "3a", 0, 0, 0], ["Ba", "6c", 0, 0, 0.4169], ["Y", "6c", 0, 0, 0.1565], ["Y", "6c", 0, 0, 0.2819], ["O", "9d", 0.4357, 0, 0], ["O", "18f", 0.0138, 0.5694, 0.4437]], "relaxed_in": "r²SCAN", "starting_structure": "a calculated one from the Materials Project", "slab": {"atoms": 48, "thickness_A": 25.4, "surface_cell": {"a": 6.1, "b": 6.1, "gamma": 120.0}}}, "values": {"surface_energy_J_per_m2": 1.35, "ionisation_energy_eV": 2.25, "electron_affinity_eV": -1.63, "ionisation_energy_hse06_eV": 2.81, "electron_affinity_hse06_eV": -1.98, "gap_at_face_eV": 1.53, "empty_surface_states_below_conduction_bottom_eV": 2.34, "tensile_surface_stress_averaged_over_directions_N_per_m": -2.2, "outer_atoms_move_out_from_slab_middle_A": {"Y": -0.4}}, "ground_state": {"method": "r²SCAN", "program": "dft", "energy_above_hull_meV_per_atom": 24, "magnetic_order": "none"}, "notes_on_the_results": {"notes": ["The lowest of the face's empty states lies only 0.71 eV under the vacuum level, and so may reach well outside the face.", "The remaining notes are on the crystal's structure and ground state.", "The crystal's relaxation began in space group R3 with 16 atoms in the primitive cell, and ended within 0.03 Å of the higher symmetry of space group R32."]}, "run_times": {"this_property": ["The learned potential PET-OMat, first guess at the structure, which DFT may not use (16 atoms): 9 s on 4 vCPUs (Intel Xeon).", "The learned potential PET-OMat, screening and relaxations of candidate slabs, 3 runs (at most 128 atoms): from 50 s (1 face) to 10 min (14 faces) on 16 vCPUs, summing to 13 min.", "r²SCAN single point, 8 runs: from 13 s (32 atoms, 40 k-points) to 18 min (160 atoms, 8 k-points, cell with vacuum) on 16 vCPUs, summing to 27 min.", "r²SCAN single point, 6 runs: from 15 s (16 atoms, 60 k-points) to 39 s (32 atoms, 16 k-points, cell with vacuum) on 4 vCPUs (AMD EPYC), summing to 2.5 min.", "r²SCAN relaxation in a fixed cell, 7 runs (cell with vacuum): from 47 s (32 atoms, 9 k-points, 7 steps) to 49 min (160 atoms, 3 k-points, 14 steps) on 16 vCPUs (AMD EPYC), summing to 67 min.", "r²SCAN single point with band energies, 3 runs (cell with vacuum): from 30 s (48 atoms, 16 k-points, bands at 8 k-points) to 36 min (160 atoms, 8 k-points, bands at 11 k-points) on 16 vCPUs (AMD EPYC), summing to 38 min.", "r²SCAN single point with band energies, 2 runs (16 atoms, bands at 1 k-point): 5 s (25 k-points) and 6 s (32 k-points) on 4 vCPUs (AMD EPYC).", "HSE06 single point with band energies (16 atoms, 25 k-points, bands at 4 k-points): 1.7 min on 16 vCPUs (AMD EPYC).", "HSE06 single point, 2 runs (32 atoms, 4 k-points, cell with vacuum): 72 s to 4.3 min each on 16 vCPUs (AMD EPYC).", "Together these used 41 vCPU-hours.", "These runs were for 4 cuts of its faces together."]}}